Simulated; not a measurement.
{"formula": "CoPt6Cu", "space_group": "Fm-3m", "property": "band gap", "method": {"name": "HSE06, without phonons or spin–orbit coupling", "program": "dft", "known_error": "In our tests HSE06 closed several narrow gaps, of up to 0.3 eV, and an optical one of 0.75 eV. A zero can also be false where the real crystal has a lower symmetry."}, "notes": ["The remaining notes are on the crystal's structure and ground state.", "r²SCAN puts the magnetic metals Cr, Fe and Co too low in energy beside many of their compounds, so one that has been made can seem unstable, most of all where that element is among its competing phases.", "r²SCAN can give a metal moments that are too large, or that the real one lacks, and can choose the wrong order."], "caution": "The crystal's structure or ground state is in some doubt; see the notes after the results.", "values": {"band_gap_eV": 0.0}, "structure": {"cell": {"a": 7.733}, "sites": [["Co", "4a", 0, 0, 0], ["Pt", "24d", 0, 0.25, 0.25], ["Cu", "4b", 0.5, 0.5, 0.5]], "relaxed_in": "r²SCAN", "starting_structure": "a calculated one, made by putting other elements into a structure from the Materials Project or the Crystallography Open Database and relaxing it with the learned potential PET-OMat"}, "ground_state": {"method": "r²SCAN", "program": "dft", "energy_above_hull_meV_per_atom": 9, "band_gap_eV": 0.0, "band_gap_with_spin_orbit_eV": 0.0, "magnetic_order": "ferromagnetic"}, "notes_on_the_results": {"notes": ["Neither spin has a gap at the Fermi level in HSE06.", "The remaining notes are on the crystal's structure and ground state.", "The crystal lies 9 meV per atom above another structure of this formula, one from Alexandria in space group P4/mmm.", "Spin–orbit coupling takes the ground state's density of states at the Fermi level from 0.84 to 1.10 per eV per atom. So large a change may come from a sharp peak, and is then unreliable."]}, "run_times": {"this_property": ["HSE06 single point with band energies (8 atoms, 5×5×5 k-mesh, bands at 9 k-points, spin-polarised): 4.6 min on 16 vCPUs (AMD EPYC).", "HSE06 single point (8 atoms, 5×5×5 k-mesh, spin-polarised): 56 s on 16 vCPUs (AMD EPYC).", "Together these used 88 vCPU-minutes."]}}